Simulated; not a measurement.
{"formula": "Mn3SnN", "space_group": "Pm-3m", "property": "magnetic moments under pressure", "method": {"name": "r²SCAN, from cells of slightly less and more volume with the shape and atoms relaxed, at 0 K", "program": "dft", "known_error": "In our tests of r²SCAN on three strongly magnetic metals, the net moment's fall with pressure was within 12% of the measured one in two of them, but three times too small in YFe₂, and in 29 crystals whose d ln m/d ln V was 1 or more, another meta-GGA found no magnetic order in half, and typically differed by a factor of two in the rest."}, "notes": ["r²SCAN can give V, Cr or Mn moments that are too large, or that the real metal lacks, and may then make it far too soft. In one test, on ten metals in which a third or more of the atoms were of those elements and had at least 1 μB, three bulk moduli were 24 to 43% below the measured ones, and the rest within 18%.", "The values leave out spin–orbit coupling.", "The remaining notes are on the crystal's structure and ground state.", "A non-collinear magnetic order, of which none was calculated, may be lower.", "r²SCAN can give a metal moments that are too large, or that the real one lacks, and can choose the wrong order.", "r²SCAN's large moments on Mn made several metals' volumes over 5% too large in our tests."], "caution": "The crystal's structure or ground state is in some doubt; see the notes after the results.", "values": {"log_moment_slope_with_log_volume": 0.96, "hydrostatic_bulk_modulus_GPa": 89.0}, "structure": {"cell": {"a": 4.087}, "sites": [["Mn", "3c", 0, 0.5, 0.5], ["Sn", "1a", 0, 0, 0], ["N", "1b", 0.5, 0.5, 0.5]], "relaxed_in": "r²SCAN", "starting_structure": "a calculated one from the Materials Project"}, "ground_state": {"method": "r²SCAN", "program": "dft", "energy_above_hull_meV_per_atom": 0, "magnetic_order": "antiferromagnetic", "kind_of_order_is_decided_in_this_method": false}, "notes_on_the_results": {"notes": ["With 2% less and more volume (steps of 0.02 in ln V), and the shape and atoms relaxed, in the same magnetic order, the pressure changes by +1.85 and −1.71 GPa, which is a bulk modulus of 89.0 GPa.", "The integral of the spin density's size, which is 2.25 μB per atom, changes by −1.95% when squeezed and by +1.87% when stretched, so d ln m/d ln V is 0.96.", "The remaining notes are on the crystal's structure and ground state.", "The magnetic order is undecided, since the lowest states are too close to rank with confidence.", "In its magnetic order, a distortion strains the crystal by up to 2.7%, which is averaged out in the structure that is given."]}, "run_times": {"this_property": ["r²SCAN relaxation in a fixed cell, 5 runs (10 atoms, 9×9×9 k-mesh, spin-polarised, 1 step): 11 to 13 s each on 16 vCPUs (AMD EPYC), summing to 60 s."]}}